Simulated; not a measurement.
{"formula": "In2Se3", "space_group": "P6_1", "property": "large polarons", "method": {"name": "r²SCAN+rVV10, by Fröhlich's model and Feynman's solution of it, from the band masses, the Born charges and the vibrations at Γ, with the response to a field in r²SCAN", "program": "dft", "known_error": "In our tests on six simple semiconductors and halides, the electrons' coupling lay within 20% of the value that follows from measurements in five (listed by Devreese, arXiv:cond-mat/0004497) and was half of it in CuCl (whose measured phonon we took from memory), and holes, edges of d or f bands and compounds of Pb, Bi or Po weren't tested."}, "notes": ["Spin–orbit coupling is left out. Where an edge is made of the levels of In or Se, other than s levels, it can change that carrier's mass severalfold, and the other values change with the mass.", "Masses are in electron masses, at the polar phonons' energy from each band edge, and α is the Fröhlich coupling. The model leaves out short-range forces, which can trap a carrier whatever its α.", "The remaining notes are on the crystal's structure and ground state.", "The gap in r²SCAN+rVV10 is typically 20 to 30% too narrow, by our tests."], "values": {"electron_frohlich_coupling": 0.642, "electron_polaron_binding_meV": 14, "electron_polaron_mass_m_e": 0.17, "hole_frohlich_coupling": 1.72, "hole_polaron_binding_meV": 38, "hole_polaron_mass_m_e": 2.1, "mean_longitudinal_polar_phonon_meV": 21}, "structure": {"cell": {"a": 7.189, "c": 19.353}, "sites": [["In", "6a", 0.0091, 0.3099, 0], ["In", "6a", 0.0175, 0.6713, 0.139], ["Se", "6a", 0.0317, 0.6651, 0.3516], ["Se", "6a", 0.0415, 0.6937, 0.003], ["Se", "6a", 0.0755, 0.3454, 0.1461]], "relaxed_in": "r²SCAN+rVV10", "starting_structure": "a measured one from the Crystallography Open Database"}, "ground_state": {"method": "r²SCAN+rVV10", "program": "dft", "energy_above_hull_meV_per_atom": 0, "magnetic_order": "none"}, "notes_on_the_results": {"notes": ["ε∞ is 6.80 and ε₀ is 12.6, and 1/ε∞ − 1/ε₀, as a mean over directions, is 0.0638. The longitudinal polar modes that screen most lie between 12 and 30 meV.", "Electrons, at Γ: the conductivity mass is 0.15, and α uses ⟨√m⟩² = 0.15. Summed over the polar modes, α is 0.64, and with a mean phonon of 21 meV the length √(ħ/2mω) is 34.7 Å. The polaron is bound by 13.7 meV, and its mass is 0.17.", "Holes, at Γ: the conductivity mass is 1.4, and α uses ⟨√m⟩² = 1.2. Summed over the polar modes, α is 1.72, and with a mean phonon of 22 meV the length √(ħ/2mω) is 11.9 Å. The polaron is bound by 37.9 meV, and its mass is 2.1. With the band's anisotropy, the coupling adds to the polaron's mass, to first order, as α = 2.25 would in a round band. By direction and band, the masses run from about 0.37 to 1.8 or more, so one mass stands for them only roughly.", "Each band within 0.12 eV of an edge is calculated out to 0.4 Å⁻¹ from it, and interpolated smoothly between the calculated directions. The conductivity mass is from the carriers' mean squared speed in those bands, by Boltzmann's weights. Their kT is set to two fifths of the phonons' energy, so that a parabolic band's current would be carried at that energy.", "For the coupling and the range of masses, a band is taken as a parabola in each direction, which understates α and the polaron's mass where it flattens further out. Where it doesn't reach the phonons' energy, the parabola is fitted where it comes nearest to that, and is rough. In the coupling, a split-off band counts by its Boltzmann factor at 300 K, or is left out if it's over 0.04 eV away and flat in some direction. A polaron's mass is the conductivity mass times the factor that Feynman's whole solution gives for the ellipsoid that best fits its band."]}, "run_times": {"this_property": ["r²SCAN+rVV10 finite-difference Γ-point phonons with their ground state (30 atoms, 32 k-points): 22 min on 16 vCPUs (AMD EPYC).", "r²SCAN DFPT permittivity and Born charges with their ground state (30 atoms, 32 k-points, 72-point k-mesh for the field's response in a reduced basis): 6.0 min on 32 vCPUs (AMD EPYC).", "r²SCAN+rVV10 single point with band energies (30 atoms, 32 k-points, bands at 49 k-points): 2.7 min on 16 vCPUs (Intel Xeon).", "Together these used 9.9 vCPU-hours."]}}